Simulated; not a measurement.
{"formula": "RhPdGaAl", "space_group": "P4mm", "property": "electric field gradients and quadrupole couplings", "method": {"name": "r²SCAN", "program": "our DFT code", "known_error": "In our tests on 74 crystals, 83 quadrupole couplings of various elements lay typically 10% from the measured ones, and within 25% four times in five, though small ones can be far off."}, "notes": ["The gradients are for atoms at rest. Vzz is the tensor's principal value of largest size. A coupling is the size of eQVzz/h, for the isotope's tabulated quadrupole moment Q (Stone, IAEA, INDC(NDS)-0833, 2021).", "The gradient at Pd is what is left of large parts that cancel. In our repeats of gradients over 0.3 × 10²¹ V/m² that passed our other checks, our DFT code's and VASP's sizes differed by over a quarter at 3 of 36 sites of Pd and 12 of 55 of Pt."], "caution": "Some of these results are doubtful; see the notes after them.", "values": {"sites": {"Rh": {"Vzz_1e21_V_per_m2": 3.23, "asymmetry": 0.0}, "Pd": {"Vzz_1e21_V_per_m2": 2.0, "asymmetry": 0.0, "isotope": "105Pd", "quadrupole_coupling_size_MHz": 31.9, "highest_NQR_line_MHz": 9.57}, "Ga": {"Vzz_1e21_V_per_m2": -2.7, "asymmetry": 0.0, "isotope": "69Ga", "quadrupole_coupling_size_MHz": 11.2, "highest_NQR_line_MHz": 5.59}, "Al": {"Vzz_1e21_V_per_m2": -0.04, "asymmetry": 0.0, "Vzz_axis": "along c", "isotope": "27Al", "quadrupole_coupling_size_MHz": 0.151, "highest_NQR_line_MHz": 0.045}}}, "structure": {"cell": {"a": 2.917, "c": 6.527}, "sites": [["Rh", "1a", 0, 0, 0], ["Pd", "1a", 0, 0, 0.4894], ["Ga", "1b", 0.5, 0.5, 0.7545], ["Al", "1b", 0.5, 0.5, 0.2354]], "relaxed_in": "r²SCAN", "starting_structure": "a calculated one from the Alexandria database"}, "ground_state": {"method": "r²SCAN", "program": "our DFT code", "energy_above_hull_meV_per_atom": 95, "magnetic_order": "none"}, "notes_on_the_results": {"notes": ["By Löwdin's projections, Al's p orbital along the axis of Vzz holds 0.75 electrons, and the two across it 0.72 each on average. These counts move charge from anions to cations, so they compare only between sites with like neighbours, and to about 0.03 electron. In our tests an imbalance of under 0.2 electron followed the gradient poorly.", "At Rh, Pd and Ga, a coarser mesh of k-points may change the gradient by up to a quarter, or by 0.04 × 10²¹ V/m² where it is small."]}, "run_times": {"this_property": ["Our DFT code, r²SCAN single point with electric field gradients (4 atoms, 17,496 k-points): 16 s on 16 vCPUs (AMD EPYC).", "Our DFT code, r²SCAN single point with electric field gradients (4 atoms, 7,056 k-points): 57 s on 4 vCPUs (Intel Xeon).", "Our DFT code, r²SCAN single point (4 atoms, 3,584 k-points): 25 s on 4 vCPUs (Intel Xeon).", "Together these used 9.7 vCPU-minutes."]}}